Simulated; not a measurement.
{"formula": "KBaCuH4", "space_group": "P2_1/m", "property": "electric field gradients and quadrupole couplings", "method": {"name": "r²SCAN", "program": "dft", "known_error": "In our tests on 74 crystals, 83 quadrupole couplings of various elements lay typically 10% from the measured ones, and within 25% four times in five, though small ones can be far off."}, "notes": ["The gradients are for atoms at rest. Vzz is the tensor's principal value of largest size. A coupling is the size of eQVzz/h, for the isotope's tabulated quadrupole moment Q (Stone, IAEA, INDC(NDS)-0833, 2021). A site's number counts its element's sites in the structure's order.", "Our tests had no ²H.", "The remaining notes are on the crystal's structure and ground state.", "The gap in r²SCAN is typically 20 to 30% too narrow, by our tests."], "structure": {"cell": {"a": 5.805, "b": 5.808, "c": 7.635, "beta": 93.08}, "sites": [["K", "2e", 0.244, 0.25, 0.0957], ["Ba", "2e", 0.7686, 0.25, 0.5123], ["Cu", "2e", 0.2625, 0.25, 0.6988], ["H", "2e", 0.277, 0.25, 0.4823], ["H", "2e", 0.5145, 0.25, 0.7977], ["H", "4f", 0.0959, 0.0312, 0.7429]], "relaxed_in": "r²SCAN", "starting_structure": "a guess, made by putting other elements into another crystal's structure, and relaxing or resizing it with learned potentials"}, "values": {"sites": {"K": {"Vzz_1e21_V_per_m2": -2.14, "asymmetry": 0.18, "isotope": "39K", "quadrupole_coupling_size_MHz": 3.12, "highest_NQR_line_MHz": 1.57}, "Ba": {"Vzz_1e21_V_per_m2": -5.41, "asymmetry": 0.65, "isotope": "137Ba", "quadrupole_coupling_size_MHz": 30.8, "highest_NQR_line_MHz": 16.5}, "Cu": {"Vzz_1e21_V_per_m2": -2.65, "asymmetry": 0.42, "Vzz_axis": "towards a neighbouring H", "isotope": "63Cu", "quadrupole_coupling_size_MHz": 14.1, "highest_NQR_line_MHz": 7.24}, "H1": {"Vzz_1e21_V_per_m2": 0.51, "asymmetry": 0.01, "isotope": "2H", "quadrupole_coupling_size_MHz": 0.035, "highest_NQR_line_MHz": 0.026}, "H2": {"Vzz_1e21_V_per_m2": 0.69, "asymmetry": 0.35, "isotope": "2H", "quadrupole_coupling_size_MHz": 0.048, "highest_NQR_line_MHz": 0.04}, "H3": {"Vzz_1e21_V_per_m2": 0.6, "asymmetry": 0.15, "isotope": "2H", "quadrupole_coupling_size_MHz": 0.042, "highest_NQR_line_MHz": 0.033}}}, "ground_state": {"method": "r²SCAN", "program": "dft", "energy_above_hull_meV_per_atom": 0, "magnetic_order": "none"}, "notes_on_the_results": {"notes": ["By Löwdin's projections, Cu's d orbitals hold 9.75 electrons, and dxy + dx²−y² − (dxz + dyz)/2 − dz² is +0.02, with z along the axis of Vzz. These counts move charge from anions to cations, so they compare only between sites with like neighbours, and to about 0.03 electron. A positive imbalance makes Vzz more positive, but uneven p orbitals, which aren't counted, often outweigh it.", "The remaining notes are on the crystal's structure and ground state.", "The crystal's relaxation began in space group P2_1 with 14 atoms in the primitive cell, and ended within 0.03 Å of the higher symmetry of space group P2_1/m."]}, "run_times": {"this_property": ["r²SCAN single point with electric field gradients (14 atoms, 150 k-points): 43 s on 4 vCPUs (Intel Xeon).", "r²SCAN single point (14 atoms, 150 k-points): 70 s on 4 vCPUs (Intel Xeon).", "Together these used 7.5 vCPU-minutes."]}}